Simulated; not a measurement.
{"formula": "Y2Pd9Sb3", "space_group": "C2/c", "property": "Mössbauer parameters", "of": {"nucleus": "121Sb"}, "method": {"name": "r²SCAN", "program": "dft", "known_error": "In our tests its isomer shifts missed 16 measured ones by 0.5 mm/s on average, and its quadrupole couplings missed 83 measured ones of various elements, three of them Sb's, by 10% in the median."}, "notes": ["The parameters are for atoms at rest. Velocities are for the γ ray of 37.13 keV. The coupling is eQVzz, for the ground level's tabulated quadrupole moment Q of −543 mb (Stone, IAEA, INDC(NDS)-0833, 2021). A site's number counts its element's sites in the structure's order.", "The isomer shift is against InSb, from the density at the nucleus by a straight line that is fitted to the measured shifts of 16 sites. In our tests that line put InSb itself at +0.47 mm/s, and not at zero. How well it ranks similar crystals hasn't been tested.", "Spin–orbit coupling is left out, which can move the gradients at and beside Sb. In our tests it moved some heavy elements' by next to nothing, and Bi's in Bi₂Se₃ by over half."], "structure": {"cell": {"a": 13.784, "b": 7.994, "c": 10.311, "beta": 116.19}, "sites": [["Y", "8f", 0.1712, 0.0871, 0.2496], ["Pd", "4e", 0, 0.377, 0.25], ["Pd", "8f", 0.0559, 0.0774, 0.9155], ["Pd", "8f", 0.1009, 0.3238, 0.7465], ["Pd", "8f", 0.1059, 0.4124, 0.0605], ["Pd", "8f", 0.2265, 0.4126, 0.4244], ["Sb", "4c", 0.25, 0.25, 0], ["Sb", "8f", 0.085, 0.2366, 0.4991]], "relaxed_in": "r²SCAN", "starting_structure": "a calculated one from the Alexandria database"}, "values": {"sites": {"Sb1": {"isomer_shift_mm_per_s": 2.38, "quadrupole_coupling_mm_per_s": -3.76, "Vzz_1e21_V_per_m2": 8.58, "asymmetry": 0.75, "Vzz_axis": "at 88° to its shortest bond (to Pd)"}, "Sb2": {"isomer_shift_mm_per_s": 2.46, "quadrupole_coupling_mm_per_s": -2.07, "Vzz_1e21_V_per_m2": 4.72, "asymmetry": 0.33, "Vzz_axis": "at 81° to its shortest bond (to Pd)"}}, "mean_isomer_shift_mm_per_s": 2.43}, "ground_state": {"method": "r²SCAN", "program": "dft", "energy_above_hull_meV_per_atom": 15, "magnetic_order": "none"}, "notes_on_the_results": {"notes": ["By Löwdin's projections, Sb1's valence shell holds 1.49 s and 3.50 p electrons, of which the p orbital along the axis of Vzz holds 1.15 electrons, and the two across it 1.18 each on average; Sb2's valence shell holds 1.48 s and 3.48 p electrons, of which the p orbital along the axis of Vzz holds 1.16 electrons, and the two across it 1.16 each on average. These counts move charge from anions to cations, so they compare only between sites with like neighbours, and to about 0.03 electron. In our tests an imbalance of under 0.2 electron followed the gradient poorly. In a few test crystals an s electron was worth about −19 mm/s of shift, and a p electron +1."]}, "run_times": {"this_property": ["r²SCAN single point with electric field gradients, 2 runs (28 atoms): 44 s (108 k-points) and 68 s (192 k-points) on 16 vCPUs (Intel Xeon).", "r²SCAN single point (28 atoms, 192 k-points): 2.7 min on 16 vCPUs (Intel Xeon).", "Together these used 73 vCPU-minutes."]}}